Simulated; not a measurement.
{"film": "amorphous Ga–Zn oxide (Ga:Zn = 5:1)", "defect": "an oxygen vacancy", "method": "Plane-wave PAW DFT in VASP 6.6.1, with the potentials In_d, Ga_d_GW, Zn, O and H, at 450 eV, in a periodic amorphous cell of about 72 metal atoms, made self-consistent at the one k-point (¼, ¼, ¼). Each run begins with a rough one in PBEsol, which in a charged cell gives a BRMIX warning, as it starts from neutral atoms. Every run is a single point at a structure that r²SCAN relaxed in our DFT code, in a cell that a learned potential had quenched. A defect's structure is a minimum from a search about one site. It needn't be the lowest there, nor its charge the stable one. The cell has one defect for about 100 O, and a uniform background cancels any charge. Its O are matched to the perfect film's by the least movement, which also names any vacant site, and a distance from the defect is from the nearest of that site and its H. The O K edge is the absorption of X-rays by one O's 1s electron, in the dipole approximation, as the mean of three polarisations. The cell is made self-consistent, without spin, with a whole 1s electron or half of one taken from that O and from the cell, in the meta-GGA r²SCAN or LAK. With that density held, the empty levels are found at four special k-points. A line's energy is its level, plus the cost in total energy of the whole hole in the same functional, plus one constant for each method, which puts crystalline ZnO's highest peak at 537.6 eV, the median of seven published spectra, which span 1.1 eV. Lines are Gaussians, 1 eV wide at half height, and there are no vibrations or excitations of a second electron. Everything is for 528 to 548 eV. The edge is where the cross-section first reaches 0.25 Mb, the mean energy is weighted by it, and a peak is a maximum that stands out by 3% of the highest. An initial-state shift is the depth of r²SCAN's 1s level with no hole, less the mean in the perfect cell. For that, the levels of the half of the atoms that lie furthest from the defect are aligned with the perfect cell's. The O is the hydroxyl's, or at a vacancy the one within 4 Å whose level the vacancy changes most, up or down. It's compared with the O at the same site of the perfect film. A film's spectrum would be the mean over all its O. The initial-state shifts aren't corrected for the charged defect's periodic images or background. In, Ga and Zn count as bonded to O within 2.65, 2.35 and 2.5 Å, and to H within 2.45, 2.2 and 2.25, and H to O within 1.3.", "film's_making": "The film is modelled by 8 cubic, periodic and stoichiometric cells of 174 atoms, with no surface and no hydrogen of their own. A learned potential cooled each from a melt, at 10 K/ps from 1,900 to 700 K, at no pressure. r²SCAN relaxed the cells to zero pressure, though a cube keeps a shear stress of about 1 GPa, and aged them: it put a vacancy (neutral, and +2) or a proton at each O, or a hydride beside each metal atom, relaxed, undid that and relaxed again, and kept any form that was over 0.04 eV lower with no O–O or metal–metal bond. A wider search can still find lower ones. A sputtered or ALD film isn't made so, and its structure may differ.", "known_errors": "At three sites in r²SCAN with a whole hole, a 3×3×3 mesh in place of the four k-points changed the cross-section by 1% on average, and moved the edge and peaks by at most 0.1 eV, though a faint peak can come or go. No larger cell was tried, and no second code has repeated a spectrum.", "lab_check": "Six measured peaks of crystalline β-Ga₂O₃, In₂O₃ and Mg(OH)₂ were compared with our nearest ones. On the scale that we had fixed beforehand, from the highest peaks of ZnO and MgO, r²SCAN's with a whole hole were 1.0 eV off on average, or 30% of the peaks' spacing, which misses our bar of 15%. That matched different peaks of MgO, so after seeing the spectra we set the scale here on ZnO alone. On it the miss is 0.5 eV (15%) with a whole hole in either functional, which is no fresh test. Half a hole does as well on the oxides, but gives no separate first peak in the hydroxide. The heights weren't checked, and we found no measured spectrum of a film like these or of a defect.", "series": "O K edges: oxygen vacancies in amorphous Ga–Zn oxide (Ga:Zn = 5:1)", "cell": {"name": "cell 5, site 145, from a later search", "atoms_with_no_defect": "Ga60 Zn12 O102", "side_Å": 12.83, "film's_density_g/cm³": 5.2}, "charge": "+2", "metals_about_the_vacant_site_in_the_perfect_film": "Ga3Zn", "atoms_within_4_Å_of_the_defect_or_described_below,_by_their_numbers_in_this_cell,_xyz_in_Å": "the vacant site: 0.00 0.00 0.00; O 100: -0.15 0.35 -1.27; Ga 44: -0.59 -1.45 -1.15; Ga 9: -1.37 1.44 1.11; Zn 64: 1.77 0.73 -1.67; O 125: 0.20 -2.53 0.19; O 101: -2.57 0.21 0.45; O 105: -0.17 1.12 2.39; Ga 33: -1.11 1.89 -1.81; O 161: -0.97 2.79 -0.15; Ga 37: 1.44 -1.94 1.71; O 143: 2.94 -0.51 -0.76; O 129: 2.34 -0.30 2.00; O 144: 2.56 2.02 -0.31; O 167: -0.16 -1.80 2.73; O 113: -2.32 -1.56 -1.78; O 78: 0.24 -2.01 -2.78; Ga 7: 3.33 0.64 0.71; Zn 66: -3.49 -0.03 -1.32; Zn 65: -0.36 -0.16 3.79; O 98: -2.87 1.62 -2.25", "about_this_form": ["The film doesn't go back once this defect is undone, so its changes include a lasting rearrangement."], "O": "atom 125", "is": "the most changed O within 4 Å", "neighbours_(and_how_many_O_each_metal_has)": "Ga at 1.89 Å (4 O), Ga at 1.91 Å (5 O), Ga at 2.05 Å (5 O)", "from_the_defect_Å": 2.55, "in_the_perfect_film": "Ga at 1.84 Å (4 O), Ga at 1.98 Å (5 O), Ga at 2.00 Å (5 O)", "moved_from_there_Å": 0.08, "initial-state_shift_in_r²SCAN_eV": 0.71, "of_which_the_change_from_the_perfect_film_eV": 0.6, "absorption_in_the_perfect_film": {"cross-section_in_Mb_at_every_0.5_eV_from_528_eV": {"r²SCAN, whole hole": "0.00 0.00 0.00 0.00 0.00 0.00 0.00 0.02 0.08 0.25 0.59 1.10 1.45 1.29 0.91 0.74 0.74 0.72 0.64 0.63 0.64 0.62 0.55 0.47 0.47 0.53 0.59 0.61 0.63 0.59 0.49 0.43 0.38 0.33 0.31 0.32 0.34 0.35 0.37 0.39 0.43", "r²SCAN, half a hole": "0.00 0.00 0.00 0.00 0.00 0.00 0.01 0.03 0.10 0.21 0.40 0.75 1.17 1.32 1.23 1.10 0.96 0.84 0.79 0.76 0.77 0.78 0.67 0.58 0.60 0.64 0.65 0.67 0.75 0.76 0.70 0.60 0.47 0.40 0.39 0.41 0.41 0.41 0.41 0.43 0.48", "LAK, whole hole": "0.00 0.00 0.00 0.00 0.00 0.00 0.00 0.03 0.10 0.28 0.62 1.13 1.43 1.23 0.87 0.73 0.75 0.70 0.61 0.58 0.61 0.60 0.52 0.44 0.44 0.50 0.56 0.58 0.59 0.58 0.49 0.43 0.38 0.33 0.31 0.32 0.34 0.35 0.36 0.38 0.41"}, "peaks_in_eV_(and_Mb)": {"r²SCAN, whole hole": "534.1 (1.46), 542.1 (0.63)", "r²SCAN, half a hole": "534.4 (1.32), 542.3 (0.77)", "LAK, whole hole": "534.0 (1.44), 542.2 (0.59)"}, "edge_eV": {"r²SCAN, whole hole": 532.49, "r²SCAN, half a hole": 532.64, "LAK, whole hole": 532.45}, "mean_energy_eV": {"r²SCAN, whole hole": 538.71, "r²SCAN, half a hole": 539.08, "LAK, whole hole": 538.68}}, "absorption_with_the_defect": {"cross-section_in_Mb_at_every_0.5_eV_from_528_eV": {"r²SCAN, whole hole": "0.00 0.00 0.00 0.00 0.00 0.00 0.00 0.01 0.05 0.20 0.62 1.09 1.53 1.59 1.20 0.87 0.78 0.82 0.79 0.73 0.68 0.61 0.51 0.42 0.36 0.34 0.32 0.30 0.27 0.27 0.29 0.32 0.32 0.34 0.37 0.38 0.42 0.49 0.53 0.50 0.48", "r²SCAN, half a hole": "0.00 0.00 0.00 0.00 0.00 0.00 0.00 0.01 0.07 0.19 0.36 0.62 1.06 1.48 1.54 1.32 1.19 1.09 1.02 0.99 0.92 0.83 0.71 0.59 0.52 0.47 0.42 0.36 0.34 0.35 0.36 0.35 0.36 0.37 0.37 0.41 0.48 0.55 0.55 0.54 0.55", "LAK, whole hole": "0.00 0.00 0.00 0.00 0.00 0.00 0.00 0.02 0.06 0.23 0.65 1.12 1.55 1.55 1.16 0.83 0.76 0.80 0.77 0.70 0.63 0.57 0.49 0.40 0.34 0.32 0.31 0.29 0.27 0.27 0.28 0.31 0.32 0.33 0.37 0.38 0.41 0.48 0.51 0.48 0.46"}, "peaks_in_eV_(and_Mb)": {"r²SCAN, whole hole": "534.3 (1.64), 536.6 (0.83), 547.0 (0.53)", "r²SCAN, half a hole": "534.8 (1.57)", "LAK, whole hole": "534.2 (1.62), 536.5 (0.80), 546.9 (0.51)"}, "edge_eV": {"r²SCAN, whole hole": 532.59, "r²SCAN, half a hole": 532.69, "LAK, whole hole": 532.53}, "mean_energy_eV": {"r²SCAN, whole hole": 538.47, "r²SCAN, half a hole": 538.77, "LAK, whole hole": 538.42}}, "change_from_the_perfect_film_eV": {"edge": {"r²SCAN, whole hole": 0.09, "r²SCAN, half a hole": 0.05, "LAK, whole hole": 0.09}, "mean energy": {"r²SCAN, whole hole": -0.24, "r²SCAN, half a hole": -0.31, "LAK, whole hole": -0.26}}, "run_times": ["r²SCAN ground state, with core levels and field gradients, in VASP, 2 runs (173 to 174 atoms): 496 to 667 s each on 16 vCPUs (AMD EPYC, Intel Xeon).", "r²SCAN single point with a core hole, and its absorption at that density, in VASP, 2 runs (173 to 174 atoms): 1,242 to 2,332 s each on 16 vCPUs (AMD EPYC, Intel Xeon).", "r²SCAN single point with half a core hole, and its absorption at that density, in VASP, 2 runs (173 to 174 atoms): 2,014 to 3,420 s each on 16 vCPUs (AMD EPYC).", "LAK single point with a core hole, and its absorption at that density, in VASP, 2 runs (173 to 174 atoms): 1,878 to 2,281 s each on 16 vCPUs (AMD EPYC).", "LAK ground state, with core levels and field gradients, in VASP, 2 runs (173 to 174 atoms): 611 to 778 s each on 16 vCPUs (AMD EPYC, Intel Xeon)."]}